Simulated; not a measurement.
{"formula": "Cu2ZnGeS4", "space_group": "I-4", "property": "doping limits", "method": {"name": "r²SCAN supercells of the charged native defects, at one k-point, corrected for their size, and set against HSE06's band edges", "program": "VASP 6.6.1, with our DFT code for the band edges and the permittivity, and pydefect 0.10.1 for the correction", "known_error": "Where two crystals' limits differed by 0.75 eV or more, the one with the lower value had reached the higher measured carrier density in 26 of 26 p-type pairs, mostly against three oxides, and 36 of 47 n-type ones, and in wide gaps the limits can be too hopeful by 0.7 eV or more."}, "notes": ["The limits are from vacancies of Cu, Zn, Ge and S; interstitial Cu, Zn, Ge and S; the antisites S on Cu, S on Zn, S on Ge, Cu on S, Zn on S, Zn on Cu, Ge on Cu, Ge on Zn, Cu on Zn, Cu on Ge, Zn on Ge and Ge on S. Net charges are in brackets, with any spin. With its electrons paired, each is taken at its usual charges, or, if it has none, at growing charges of both signs, up to one that is too great for it, and beyond 4 only as far as its ions' full charges lead. Unpaired electrons are tried where one of those states has a level for them. A listed state needn't be the defect's stable one anywhere in the gap, and at a high charge may include carriers that the host traps beside it. The supercell has 48 atoms, and its images lie 9.9 Å apart. There, at one mean-value k-point, away from Γ, VASP relaxed 72 defect structures with PBEsol, and then, with r²SCAN, each defect's best at each charge that it held. A relaxation stops, often at its first step in the second functional, once it is predicted to gain under 4 meV more in the first or 8 meV in the second, and that gain is counted. One that runs out of steps may have up to 50 meV left. The size correction (after Kumagai and Oba) uses a static permittivity of 10.3 to 10.7 by axis.", "A limit is the Fermi level at which the first of these native defects costs nothing, and says nothing of whether a dopant dissolves or is shallow.", "The remaining notes are on the crystal's structure and ground state.", "r²SCAN puts Cu's and Ag's filled d levels too high, so such a compound's gap is typically 0.6 to 1.1 eV too narrow, and can close."], "structure": {"cell": {"a": 5.308, "c": 10.526}, "sites": [["Cu", "2a", 0, 0, 0], ["Cu", "2c", 0, 0.5, 0.25], ["Zn", "2b", 0, 0, 0.5], ["Ge", "2d", 0, 0.5, 0.75], ["S", "8g", 0.2423, 0.2501, 0.8729]], "relaxed_in": "r²SCAN", "starting_structure": "a calculated one from the Materials Cloud three-dimensional crystals database, as copied in the data set Massive Atomic Diversity"}, "values": {"host_band_gap_eV": 1.9, "p_type_limit_above_valence_band_eV": 0.22, "n_type_limit_below_conduction_band_eV": 0.9, "growth_for_these_limits": "the best for each doping"}, "ground_state": {"method": "r²SCAN", "program": "our DFT code", "energy_above_hull_meV_per_atom": 0, "magnetic_order": "none"}, "notes_on_the_results": {"notes": ["Aligned by the mean electrostatic potential, HSE06's valence-band top lies 0.68 eV below r²SCAN's, and its conduction-band bottom 0.18 eV above r²SCAN's, whose gap is 1.04 eV with the supercell's settings. The chemical potentials are bounded by the crystal's competing phases, calculated in our DFT code with r²SCAN at 0 K. Any lower form of its own formula is ignored.", "p-type limit: 0.22 eV, counted from the valence-band top into the gap. With the Fermi level there, Zn on Cu (+) costs nothing. By HSE06's edges that is too near the edge to tell whether p-type doping is hindered. This is in the growth that favours p-type doping most, with chemical potentials, counted from the elements at 0 K, of −0.49 eV for Cu, −1.59 eV for Zn, −0.46 eV for Ge and −0.37 eV for S, in equilibrium with solid GeS₂ from the Materials Project, solid ZnS from the Materials Project and solid Cu₃GeS₄ from Alexandria. The limit depends on how stable solid Cu₃GeS₄ really is, for which only a predicted structure was used.", "In that growth, with the Fermi level at the valence-band top, the formation energies, in the order in which the donors would pin it, are −0.22 eV for Zn on Cu (+), 0.02 eV for Ge on Zn (2+), 1.04 eV for Ge on Cu (3+), 1.20 eV for Ge on Cu (2+, spin 1/2), 0.69 eV for Ge on Zn (+, spin 1/2), 2.00 eV for interstitial Zn (2+), 1.09 eV for interstitial Cu (+), 1.24 eV for Ge on Cu (+), 2.77 eV for Zn on S (2+), 2.84 eV for interstitial Ge (2+), 2.28 eV for Cu on S (+), 2.37 eV for S on Cu (+), 2.88 eV for S on Ge (+, spin 1/2), 3.10 eV for S on Zn (+, spin 1/2), 3.14 eV for interstitial Zn (+, spin 1/2) and 3.19 eV for Zn on S (+, spin 1/2). Zn on Cu (+) has 4 S at 2.32 Å, where Cu had 4 S at 2.28 Å.", "n-type limit: 0.90 eV, counted from the conduction-band bottom into the gap. With the Fermi level there, Cu on Zn (−) costs nothing. This is in the growth that favours n-type doping most, with chemical potentials, counted from the elements at 0 K, of −0.38 eV for Cu, −1.36 eV for Zn, 0.00 eV for Ge and −0.60 eV for S, in equilibrium with elemental Ge, solid GeS₂ from the Materials Project and solid ZnS from the Materials Project.", "In that growth, with the Fermi level at the conduction-band bottom, the formation energies, in the order in which the acceptors would pin it, are −0.90 eV for Cu on Zn (−), −0.86 eV for the Cu vacancy (−), −1.04 eV for the Zn vacancy (2−), −0.57 eV for Zn on Ge (2−), 0.06 eV for Cu on Ge (2−, spin 1/2), 0.25 eV for Cu on Ge (3−), 1.84 eV for the Ge vacancy (4−), 0.47 eV for the Zn vacancy (−, spin 1/2), 1.53 eV for the Ge vacancy (3−, spin 1/2), 1.57 eV for Ge on S (2−), 0.82 eV for Zn on Ge (−, spin 1/2), 3.54 eV for Zn on S (4−), 1.95 eV for the S vacancy (2−), 2.96 eV for Cu on S (3−), 3.02 eV for Zn on S (2−), 3.07 eV for interstitial S (2−), 1.64 eV for Ge on S (−, spin 1/2), 2.66 eV for Cu on S (−), 3.60 eV for interstitial S (−, spin 1/2) and 4.33 eV for Zn on S (−, spin 1/2). Where a defect costs more at a greater charge, by these energies it never takes that charge with the Fermi level in the gap. Cu on Zn (−) has 4 S at 2.27 Å, where Zn had 4 S at 2.33 Å.", "The S vacancy (2+), the S vacancy (+), interstitial Ge (4+), interstitial Ge (3+), S on Cu (3+), S on Cu (2+), S on Zn (4+), S on Zn (2+), S on Zn (3+), S on Ge (2+), Cu on S (3+), Cu on S (2+), Zn on S (4+) and Zn on S (3+) are left out, since each doesn't hold that charge here, and takes electrons from the valence band or from distant atoms. The S vacancy (−), Cu on S (2−) and Zn on S (3−) are left out, since each doesn't hold that charge here, and gives electrons to the conduction band or to distant atoms. Whether a defect holds a charge was tested only in PBEsol or r²SCAN, so a state that is left out might be held with the Fermi level between r²SCAN's band edge and HSE06's. The p-type limit lies beyond r²SCAN's own band edge, so such a state could pin the Fermi level sooner. A hole or an electron in a wide orbital that is made of a band's own states is taken to move with that band's edge from r²SCAN to HSE06. The formation energies above include that change, which is 0.68 eV for S on Zn (+, spin 1/2), 0.68 eV for the Zn vacancy (−, spin 1/2), 0.68 eV for Zn on S (−, spin 1/2) and 0.68 eV for Zn on Ge (−, spin 1/2)."]}, "run_times": {"this_property": ["Our DFT code, r²SCAN single point (8 atoms, 75 k-points): 6 s on 4 vCPUs (AMD EPYC).", "Our DFT code, HSE06 single point with band energies (8 atoms, 5×5×5 k-mesh, bands at 1 k-point): 59 s on 16 vCPUs (AMD EPYC).", "Our DFT code, r²SCAN single point with band energies (8 atoms, 128 k-points, bands at 4 k-points): 8 s on 4 vCPUs (AMD EPYC).", "Our DFT code, r²SCAN DFPT Γ-point phonons, permittivity and Born charges with their ground state (8 atoms, 144 k-points, 9×9×9 k-mesh for the density and further k-points of its own for the field's response): 57 s on 16 vCPUs (AMD EPYC).", "pydefect, finite-size charge corrections, 110 runs: 2 to 3 s each on 4 vCPUs, summing to 4.5 min.", "Its runs, timed or not, include those on the perfect crystal, and any on an element, but not those behind its hull of competing phases."]}}